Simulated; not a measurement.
{"formula": "BaNbO2(AsO4)", "space_group": "P2_1/c", "property": "electronic permittivity and Born charges", "method": {"name": "HSE06 perturbation theory, with the ions held, on the structure from r²SCAN", "program": "dft", "known_error": "In our tests of HSE06 on 19 crystals without moments, the electronic permittivity was typically 2% from the measured one, and at worst 35% too low."}, "notes": ["The indices and the reflectance, at normal incidence, hold well below the gap and above the vibrations, and the polarisability is by Clausius and Mossotti's relation. A single permittivity is a mean over directions, and the single index and the reflectance follow from the mean electronic permittivity. The principal indices are listed lowest first, and the birefringence is their spread.", "Tensors have x along a and y in the plane of a and b, and a Born tensor is that of the atom at its site's listed position, with a row for each direction of the field. An element's sites are numbered in the structure's order.", "The structure's stability wasn't tested in HSE06.", "The remaining notes are on the crystal's structure and ground state.", "In a wide-gap oxide of Ti, V, Nb, Ta, Mo or W, the gap in r²SCAN is typically 0 to 15% below the measured edge of absorption, by our tests."], "structure": {"cell": {"a": 5.97, "b": 10.432, "c": 9.033, "beta": 91.77}, "sites": [["Ba", "4e", 0.1283, 0.1959, 0.4267], ["Nb", "4e", 0.3489, 0.5955, 0.4095], ["As", "4e", 0.3388, 0.6046, 0.7884], ["O", "4e", 0.0851, 0.6491, 0.3356], ["O", "4e", 0.1224, 0.5677, 0.8898], ["O", "4e", 0.2574, 0.6592, 0.6167], ["O", "4e", 0.3299, 0.0749, 0.9665], ["O", "4e", 0.4881, 0.0352, 0.2756], ["O", "4e", 0.4924, 0.2205, 0.6357]], "relaxed_in": "r²SCAN", "starting_structure": "a guess, made by putting other elements into another crystal's structure, and relaxing or resizing it with learned potentials"}, "values": {"electronic_permittivity": 3.21, "refractive_index": 1.79, "principal_refractive_indices": [1.749, 1.782, 1.839], "birefringence": 0.09, "reflectance_below_the_gap": 0.08, "electronic_polarisability_Å3_per_formula_unit": 14.2, "electronic_permittivity_tensor": [[3.06, 0, -0.01], [0, 3.38, 0], [-0.01, 0, 3.18]], "born_charges_e": [{"site": "Ba", "mean": 2.9, "tensor": [[2.97, 0, 0.09], [0.11, 3.04, 0.49], [0.04, 0.17, 2.68]]}, {"site": "Nb", "mean": 5.14, "tensor": [[4.38, -1.13, -0.13], [-1.53, 5.79, -0.3], [-0.13, -0.72, 5.25]]}, {"site": "As", "mean": 3.68, "tensor": [[3.06, 0.16, -0.29], [0.25, 3.99, 0.74], [-0.19, 0.77, 3.99]]}, {"site": "O1", "mean": -1.98, "tensor": [[-2.61, 0.69, -0.77], [1.07, -1.53, 0.48], [-0.93, 0.45, -1.79]]}, {"site": "O2", "mean": -1.72, "tensor": [[-1.72, -0.27, 0.62], [-0.05, -1.75, -0.02], [0.7, -0.15, -1.7]]}, {"site": "O3", "mean": -1.97, "tensor": [[-1.25, 0.24, 0.19], [0.38, -1.37, -0.53], [0.16, -0.18, -3.28]]}, {"site": "O4", "mean": -2.09, "tensor": [[-1.64, -0.05, -0.39], [-0.24, -3.15, -0.57], [-0.4, -0.61, -1.49]]}, {"site": "O5", "mean": -1.94, "tensor": [[-1.7, -0.61, 0.86], [-0.74, -2.07, 0.64], [0.94, 0.63, -2.05]]}, {"site": "O6", "mean": -2.02, "tensor": [[-1.49, 0.14, -0.19], [0.02, -2.95, 0.7], [-0.19, 0.93, -1.62]]}]}, "ground_state": {"method": "r²SCAN", "program": "dft", "energy_above_hull_meV_per_atom": 0, "magnetic_order": "none"}, "run_times": {"this_property": ["HSE06 single point (36 atoms, 6 k-points): 22 s on 16 vCPUs (Intel Xeon).", "HSE06 DFPT permittivity and Born charges with their ground state (36 atoms, 6 k-points, further k-points of its own for the field's response): 9.0 min on 16 vCPUs (Intel Xeon).", "Together these used 2.5 vCPU-hours."]}}